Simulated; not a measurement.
{"formula": "BaDy2PdO5", "space_group": "P4/mbm", "property": "point defect", "of": {"defect": "Ba vacancy"}, "method": {"name": "HSE06 supercell at one k-point, with the atoms held where r²SCAN left them after a search in PBEsol, and corrected for its size", "program": "VASP 6.6.1, with our DFT code for the band gap and the permittivities, and pydefect 0.10.1 for the correction", "known_error": "This sort of defect wasn't checked systematically, but donors' levels deeper than 0.1 eV were 0.3 eV from measured ones on average, and anion vacancies' 0.5 eV; it binds localised holes less deeply than our study in r²SCAN, by up to 2 eV in the widest gaps."}, "notes": ["At a charge of 0 or above, the vacancy's holes can bond the anions around it in many ways. So further starting structures brought those anions together, or moved one towards the empty site. The most promising new structures, if any, were also relaxed in r²SCAN, and count where it finds them clearly lower. A still lower one isn't ruled out.", "Only the nearest neighbours are listed, so longer bonds may be left out.", "In such a compound of Pd, HSE06's gap may be too wide as well as too narrow, and the levels' depths err with it.", "The remaining notes are on the crystal's structure and ground state.", "Dy is calculated as trivalent, with its 4f electrons held in the core, so their moment and levels are left out. Its PAW file is pslibrary's, regenerated with an added f projector that was set by agreement with VASP.", "The gap in r²SCAN is usually too narrow, but the 4f levels that are left out, above all Pr's and Tb's, can really lie inside a wide gap, and make the real one narrower still."], "caution": "Some of these results are doubtful; see the notes after them.", "structure": {"cell": {"a": 6.512, "c": 5.855}, "sites": [["Ba", "2a", 0, 0, 0], ["Dy", "4h", 0.1731, 0.6731, 0.5], ["Pd", "2d", 0, 0.5, 0], ["O", "2b", 0, 0, 0.5], ["O", "8k", 0.3591, 0.8591, 0.259]], "relaxed_in": "r²SCAN", "starting_structure": "a measured one from the Crystallography Open Database"}, "values": {"host_band_gap_eV": 3.89, "stable_charges": null, "transition_levels": [{"charges": "0/-1", "above_valence_band_eV": null, "below_conduction_band_eV": null}, {"charges": "-1/-2", "above_valence_band_eV": null, "below_conduction_band_eV": null}]}, "ground_state": {"method": "r²SCAN", "program": "our DFT code", "energy_above_hull_meV_per_atom": 0, "magnetic_order_without_4f_moments": "none"}, "notes_on_the_results": {"notes": ["Charges from +2 to −2 were calculated, in a supercell of 72 atoms whose images lie 10.9 Å apart. There, at one mean-value k-point, away from Γ, VASP relaxed 22 defect structures with PBEsol, and then, with r²SCAN, the best at each charge that the defect held. A relaxation stops, often at its first step in the second functional, once it is predicted to gain under 4 meV more in the first or 8 meV in the second, and that gain is counted. One that runs out of steps may have up to 50 meV left. The size correction (after Kumagai and Oba) uses a static permittivity of 23.", "VASP then ran HSE06 on three of the defect's structures and on the perfect cell, with the atoms held. Those are the states that were stable in r²SCAN or might become so, and the hybrid hasn't tested any other charge. The valence-band top is the perfect cell's highest level, moved by r²SCAN's step from its k-point to the true top, and the gap of 3.9 eV is HSE06's by our DFT code. The 4f electrons of Dy are held in the core, so any band edge, level or trapping that they would bring is left out.", "As the Fermi level rises through the gap, the defect's charge seems to go from 0 to −1, then −2. (0/−1) isn't settled: at a charge of −1, the study in r²SCAN, with self-interaction taken out, traps its hole, and the hybrid binds it less than that study does, and by under 0.6 eV if at all, on a structure from that study. The charge of 0 may not be stable at all, since the state at a charge of −1 may lie lower. (−1/−2) isn't settled: at a charge of −1, the study in r²SCAN, with self-interaction taken out, traps its hole, and the hybrid binds it less than that study does, and by under 0.6 eV if at all, on a structure from that study. Whatever that state's energy, the charges 0 and −2 cross 0.38 eV above the valence-band top and 3.51 eV below the conduction-band bottom. No positive state was found to be stable in the gap.", "Counting from the valence-band top, the study from r²SCAN's energies, in the same gap, has (0/−1) not settled; (−1/−2) at 0.85 eV. That study's energy at a charge of −1 isn't plain r²SCAN's, whose self-interaction tends to spread a carrier. The trapped hole's energy is taken from its orbital, as calculated in the same structure without that carrier.", "At a charge of −2, its 10 nearest O (at first 2.93 Å away) move about 0.1 Å outwards, and its 4 nearest Pd (at first 3.26 Å away) move about 0.05 Å inwards. At a charge of 0, one O atom nearby moves 1.3 Å towards the site, and then has 1 O at 1.56 Å.", "At a charge of 0, HSE06 leaves a force of 1.5 eV/Å, net of any in the perfect cell, on an atom, so that state might gain up to some tenths of an eV by relaxing. With self-interaction taken out, the study in r²SCAN traps a hole 0.85 eV from the valence-band top, at a charge of −1. Methods can differ by half an eV or more on such a carrier, even on one structure.", "These further numbers aren't settled. A state at a charge of −1 isn't counted, since a carrier is bound less than in r²SCAN with its self-interaction taken out. If it is counted, then by HSE06's own states, at 0, −1 and −2, (0/−1) lies 0.26 eV above the valence-band top, and (−1/−2) lies 0.50 eV above the valence-band top.", "The study in r²SCAN has these doubts, which the hybrid hasn't tested. With the Fermi level at the conduction-band bottom, Pd on Ba's site and a distant vacancy of Pd together cost 0.7 eV less, so there this vacancy may turn into such a pair."]}, "run_times": {"this_property": ["Our DFT code, r²SCAN single point (18 atoms, 36 k-points): 13 s on 4 vCPUs (Intel Xeon).", "Our DFT code, HSE06 single point with band energies (18 atoms, 36 k-points, bands at 6 k-points): 2.6 min on 16 vCPUs (Intel Xeon).", "Our DFT code, r²SCAN single point with band energies (18 atoms, 5×5×5 k-mesh, bands at 4 k-points): 21 s on 4 vCPUs (Intel Xeon).", "Our DFT code, r²SCAN DFPT Γ-point phonons, permittivity and Born charges with their ground state (18 atoms, 54 k-points, 96-point k-mesh for the field's response in a reduced basis): 4.4 min on 16 vCPUs (AMD EPYC).", "pydefect, finite-size charge corrections, 31 runs: 1 to 4 s each on 4 vCPUs, summing to 75 s.", "Its runs, timed or not, include those on the perfect crystal, and the semilocal search for the defect's structures."]}}